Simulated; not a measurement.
{"material": "an amorphous solid of 32.9% BaO, 13.3% Bi₂O₃, 53.8% SiO₂ by moles", "nominal_atomic_percent": {"Ba": 11.19, "Bi": 9.08, "O": 61.42, "Si": 18.3}, "how_its_cells_were_made": "The learned potential PET-MAD-S 1.6 cooled 6 melts of about 98 atoms (starting temperature 4000 to 4500 K) at 87 to 99 K/ps, with its pressure corrected to DFT's, to 45% of their starting temperature, and then to 300 K in a few ps. VASP, in r²SCAN+rVV10 without spin, then relaxed each glass's atoms and volume at 0 K. Springs kept the hot anions from pairing. So fast a quench leaves more disorder than a real glass has, and the composition may really crystallise or unmix.", "cell": "Number 1 of 6. One cell's values scatter about the glass's.", "atoms_in_the_cell": {"Ba": 11, "Bi": 10, "O": 62, "Si": 18}, "structure": {"method": "A learned potential's quench, last relaxed in r²SCAN+rVV10 by our DFT code.", "cubic_cell_side_angstrom": 11.802, "positions_angstrom": {"Ba": [[9.77, 0.71, 6.56], [5.27, 3.8, 8.23], [4.74, 6.28, 0.44], [1.46, 2.97, 1.75], [0.37, 3.44, 8.64], [6.71, 9.37, 9.41], [3.18, 9.54, 11.41], [10.57, 4.92, 5.54], [6.56, 5.3, 5.06], [9.57, 2.0, 2.62], [2.0, 10.67, 7.55]], "Bi": [[11.23, 10.16, 2.26], [11.2, 0.1, 11.17], [3.65, 2.07, 5.08], [1.98, 7.72, 3.83], [4.55, 10.0, 3.01], [1.15, 6.89, 9.03], [7.63, 11.04, 1.04], [8.51, 5.29, 1.73], [7.84, 8.32, 3.37], [8.33, 0.89, 9.75]], "O": [[0.24, 8.84, 9.09], [3.58, 5.9, 7.92], [10.1, 8.95, 7.17], [10.94, 2.38, 4.75], [8.3, 1.46, 4.72], [9.26, 10.66, 2.58], [5.37, 7.6, 7.21], [3.93, 1.94, 2.89], [4.83, 11.58, 1.46], [0.67, 2.0, 10.81], [5.54, 2.27, 0.78], [7.24, 11.71, 7.63], [9.6, 9.67, 9.7], [2.91, 6.77, 5.44], [1.31, 5.09, 6.83], [3.94, 8.43, 1.85], [5.93, 2.83, 4.92], [8.89, 4.98, 9.68], [7.55, 8.98, 6.75], [8.49, 4.36, 3.52], [2.16, 10.54, 2.79], [5.14, 1.67, 9.99], [9.81, 7.26, 10.71], [0.81, 1.56, 6.66], [10.86, 6.15, 8.4], [3.81, 4.3, 5.93], [2.76, 1.24, 9.16], [6.52, 1.22, 2.87], [8.5, 7.3, 8.43], [2.43, 5.21, 1.04], [8.86, 6.95, 5.71], [1.74, 11.5, 11.05], [5.97, 0.28, 5.23], [4.33, 10.87, 9.46], [1.39, 9.46, 5.03], [11.23, 11.13, 8.19], [7.51, 2.82, 9.41], [7.56, 4.51, 7.37], [0.64, 5.28, 10.73], [2.21, 7.24, 11.08], [4.76, 0.82, 7.52], [9.76, 3.06, 7.94], [9.28, 1.1, 11.72], [0.42, 6.87, 1.18], [6.97, 6.61, 2.47], [11.05, 4.6, 2.12], [11.57, 0.26, 1.43], [2.95, 11.61, 5.17], [0.15, 6.55, 3.8], [6.01, 8.29, 4.71], [8.23, 9.12, 0.03], [6.96, 11.52, 10.7], [10.87, 9.52, 0.18], [9.8, 6.91, 2.27], [0.44, 0.11, 4.42], [4.99, 7.37, 9.8], [2.98, 8.4, 8.37], [6.56, 9.53, 2.2], [3.16, 2.0, 11.63], [1.7, 2.54, 4.29], [4.71, 4.1, 10.79], [5.26, 10.12, 6.68]], "Si": [[4.21, 7.37, 8.39], [8.47, 3.84, 8.52], [6.01, 8.73, 6.25], [9.57, 6.4, 9.32], [0.55, 1.7, 5.09], [1.78, 10.92, 4.31], [11.29, 6.19, 2.33], [1.42, 6.07, 0.12], [5.9, 11.64, 6.79], [8.82, 7.94, 6.94], [5.11, 1.28, 2.01], [2.08, 1.21, 10.68], [2.82, 5.47, 6.43], [10.77, 9.64, 8.51], [4.67, 2.6, 11.26], [4.32, 0.59, 9.1], [9.66, 8.83, 11.14], [6.76, 1.53, 4.48]]}}, "density": {"method": "The volume that VASP's r²SCAN+rVV10 gave after the learned potential's quench.", "known_error": "It was 4% from the measured density (root mean square) in 45 oxide glasses and dense films.", "g_per_cm3": 5.15}, "thermal_conductivity": {"method": "Calculated by the harmonic theory of Allen and Feldman, in r²SCAN+rVV10 without spin, by our plane-wave PAW DFT code. That relaxed the cell's atoms again at its volume, to 0.003 eV/Å, and found its force constants by perturbation theory, at 500 eV and Γ. They were interpolated to 4×4×4 wavevectors, with the long-ranged forces of the Born charges. A mode's diffusivity sums its couplings to the others by the heat flux, and we gave that sum's delta function a Gaussian's standard deviation of 1.1 meV, which is four spacings of the lower half of the modes. The modes have Bose–Einstein statistics, and the structure is frozen at every temperature. Anharmonicity, the long free paths of sound waves, any electrons' heat and a film's interfaces are left out.", "known_error": "It usually reads low, and it failed its check on films. For about 55 bulk oxide glasses at room temperature, it gave a median 0.8 of the measured value, and 0.65 to 1.1 for eight in ten. About a quarter of those were measured as diffusivities, which we multiplied by our own heat capacities. For 19 oxide and nitride films the median was 0.8 too, but that range was 0.5 to 1.6, and it predicted the changes between one laboratory's films no better than assuming none. In–Zn and In–Ga–Zn oxides read 0.45 to 0.75, and no oxide of Hf or Zr could be checked. Other temperatures are nearly unchecked, and the cold values can be much lower still, as Si₃N₄'s was at 100 K.", "at_300_k_w_per_m_k": 0.433, "along_x_y_and_z_at_300_k_w_per_m_k": [0.457, 0.413, 0.43], "by_temperature_w_per_m_k": {"100 K": 0.273, "150 K": 0.337, "200 K": 0.38, "250 K": 0.411, "300 K": 0.433, "400 K": 0.464, "500 K": 0.483, "600 K": 0.495}}, "dielectric_response": {"method": "Perturbation theory in r²SCAN+rVV10 by our DFT code, on a shifted 2×2×2 mesh, with the ions' part from the harmonic modes at Γ. One soft mode can dominate that part in a cell.", "known_error": "These weren't themselves checked against measurements. In 356 oxide cells both constants were a median 2% above those of a method in VASP, whose static constant erred by about 25% against measured oxides. That one was 1.6 to 1.8 times too high for five of nine films with much La or Zr, and only 0.4 to 0.6 of the four highest measured constants, those of Nb₂O₅, SrTa₂O₆, LaLuO₃ and a bismuth borate.", "electronic_dielectric_constant": 3.24, "static_dielectric_constant": 14.5, "mean_born_charges_e": {"Ba": 2.74, "Bi": 3.51, "O": -1.97, "Si": 3.16}}, "run_times": ["r²SCAN+rVV10 relaxation, perturbation theory with a field and Allen–Feldman sums in our DFT code (101 atoms): 650 s on 16 vCPUs (AMD EPYC)."]}